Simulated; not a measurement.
{"formula": "ZnTe", "space_group": "F-43m", "property": "point defect", "of": {"defect": "Cu on Zn's site"}, "method": {"name": "HSE06 supercell at one k-point, with the atoms relaxed from where r²SCAN+rVV10 left them after a search in PBEsol, and corrected for its size, with r²SCAN+rVV10's changes of energy in a larger supercell of 128 atoms", "program": "VASP 6.6.1, with our DFT code for the band gap and the permittivities, and pydefect 0.10.1 for the correction", "known_error": "Only two deep acceptors' levels were checked, which were 0.06 and 0.13 eV deeper than measured; those tests had no larger supercell and no relaxation in the hybrid."}, "notes": ["Charges from +1 to −3 were calculated, in a supercell of 54 atoms whose images lie 12.9 Å apart. There, at one mean-value k-point, away from Γ, VASP relaxed 14 defect structures with PBEsol, and then, with r²SCAN+rVV10, the best at each charge that the defect held. A relaxation stops, often at its first step in the second functional, once it is predicted to gain under 4 meV more in the first or 8 meV in the second, and that gain is counted. One that runs out of steps may have up to 50 meV left. The size correction (after Kumagai and Oba) uses a static permittivity of 10.3.", "Where Cu has a partly filled d or f shell, its levels are less sure, since its starting structures and spins are r²SCAN's, and a hybrid too can misplace such a shell.", "Only the nearest neighbours are listed, so longer bonds may be left out.", "The remaining notes are on the crystal's structure and ground state.", "The gap in r²SCAN+rVV10 is typically 20 to 30% too narrow, by our tests.", "With spin–orbit coupling a gap in r²SCAN+rVV10 is usually too narrow, so it needn't be nearer the real one than the gap without."], "caution": "Some of these results are doubtful; see the notes after them.", "values": {"host_band_gap_eV": 2.32, "stable_charges": [0, -1], "transition_levels": [{"charges": "0/-1", "above_valence_band_eV": null, "below_conduction_band_eV": null}]}, "structure": {"cell": {"a": 6.082}, "sites": [["Zn", "4a", 0, 0, 0], ["Te", "4c", 0.25, 0.25, 0.25]], "relaxed_in": "r²SCAN+rVV10", "starting_structure": "a measured one from the Crystallography Open Database"}, "ground_state": {"method": "r²SCAN+rVV10", "program": "our DFT code", "energy_above_hull_meV_per_atom": 0, "magnetic_order": "none"}, "notes_on_the_results": {"notes": ["VASP then relaxed the perfect cell and three of the defect's structures in HSE06, on the same lattice but without dispersion forces. The perfect cell's atoms hardly moved. The valence-band top is the perfect cell's highest level, moved by r²SCAN's step from its k-point to the true top, and the gap of 2.3 eV is HSE06's by our DFT code. These values leave out spin–orbit coupling, which narrows the ground state's gap by 0.28 eV.", "A carrier is widely spread in the hybrid. In so small a cell its exchange with itself and the size correction then make its level too deep, so that isn't settled. In our tests such acceptors came out 0.15 to 0.35 eV deeper than measured.", "A charge of +1 isn't counted, since its last carriers are probably the band's own, which only so small a cell holds near the defect.", "With r²SCAN+rVV10, VASP also relaxed the states that are stable or nearly so in a larger supercell, of 128 atoms whose images lie 17.2 Å apart, and corrected them likewise. That changed their energies by +0.06 eV at +1, +0.07 eV at 0 and −0.01 eV at −1. HSE06 wasn't run in that cell, and its energies at those charges are given the same changes.", "As the Fermi level rises through the gap, the defect's charge seems to go from +1 to 0, then −1. (+1/0) isn't settled, and came out 0.01 eV above the valence-band top and 2.31 eV below the conduction-band bottom. (0/−1) isn't settled, and came out 0.31 eV above the valence-band top and 2.01 eV below the conduction-band bottom.", "Counting from the valence-band top, the study from r²SCAN+rVV10's energies, in the same gap, has (0/−1) at 0.24 eV.", "At a charge of −1, it has 4 Te at 2.57 Å, where Zn had 4 Te at 2.63 Å. At a charge of 0, with one unpaired electron and 46% of the atoms' spin on one Cu and two Te, it has 4 Te at 2.57 to 2.59 Å, where Zn had 4 Te at 2.63 Å. At a charge of +1, it has 4 Te at 2.55 to 2.59 Å, where Zn had 4 Te at 2.63 Å.", "The defect's own relaxation in HSE06 gained 0.00 eV at +1, 0.01 eV at 0 and 0.01 eV at −1. At a charge of +1 and 0 a carrier has a wide orbital, which in so small a cell gains up to 0.09 eV too much by exchange with itself, so it may be bound that much less.", "The following capture's numbers are only for information, and aren't settled, since its level isn't. At a charge of 0 the defect can capture an electron from the conduction-band bottom, which frees 2.01 eV. The atoms then move, by 1.1 amu^½ Å in mass-weighted distance, and give 0.10 eV to phonons, so the emission peaks at 1.91 eV. Of that relaxation, 0.05 eV is the correction for the cell's size, mostly for the ions' polarisation beyond it. The motion and its forces are only those within the cell. They relax too little within the cell for the phonons' energy to be told from noise, but by a classical estimate the band is 0.17 eV wide at half its height at 300 K. As it came, that energy is 20 meV, for a Huang–Rhys factor of 4.9, which is only for information. The two states' parabolas cross 9.4 eV up, which is the classical barrier to capture without light. Any error in HSE06's gap passes into these energies."]}, "run_times": {"this_property": ["Our DFT code, r²SCAN single point, 2 runs (2 atoms): 4 s (6×6×6 k-mesh) and 5 s (9×9×9 k-mesh) on 4 vCPUs (AMD EPYC).", "Our DFT code, r²SCAN single point with band energies, 3 runs (2 atoms): from 3 s (6×6×6 k-mesh, bands at 9 k-points) to 4 s (6×6×6 k-mesh, bands at 45 k-points) on 4 vCPUs (AMD EPYC), summing to 10 s.", "Our DFT code, HSE06 single point with band energies (2 atoms, 6×6×6 k-mesh, bands at 3 k-points): 14 s on 16 vCPUs (AMD EPYC).", "Our DFT code, r²SCAN DFPT Γ-point phonons, permittivity and Born charges with their ground state (2 atoms, 7×7×7 k-mesh, 7×7×7 k-mesh for the density and further k-points of its own for the field's response): 13 s on 4 vCPUs (AMD EPYC).", "pydefect, finite-size charge corrections, 22 runs: 2 to 3 s each on 4 vCPUs, summing to 53 s.", "Its runs, timed or not, include those on the perfect crystal, and the semilocal search for the defect's structures."]}}